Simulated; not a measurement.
{"formula": "Dy5B2C5", "space_group": "P4/ncc", "property": "electric field gradients and quadrupole couplings", "method": {"name": "r²SCAN", "program": "our DFT code", "known_error": "In our tests on 74 crystals, 83 quadrupole couplings of various elements lay typically 10% from the measured ones, and within 25% four times in five, though small ones can be far off."}, "notes": ["The gradients are for atoms at rest. Vzz is the tensor's principal value of largest size. A coupling is the size of eQVzz/h, for the isotope's tabulated quadrupole moment Q (Stone, IAEA, INDC(NDS)-0833, 2021). A site's number counts its element's sites in the structure's order.", "In our tests on five metals of lanthanides with 4f in the core, each relaxed in both codes, our DFT code's and VASP's gradients at atoms other than the lanthanide and Pt differed by up to a quarter, and small ones and their asymmetries by more.", "Any hyperfine field from the 4f moments of Dy is left out.", "The remaining notes are on the crystal's structure and ground state.", "Dy is calculated as trivalent, with its 4f electrons held in the core, so their moment and levels are left out. Its PAW file is pslibrary's, regenerated with an added f projector that was set by agreement with VASP."], "caution": "Some of these results are doubtful; see the notes after them.", "values": {"sites": {"Dy1": {"Vzz_1e21_V_per_m2": null}, "Dy2": {"Vzz_1e21_V_per_m2": null}, "B": {"Vzz_1e21_V_per_m2": -3.0, "asymmetry": 0.01, "Vzz_axis": "towards a neighbouring C", "isotope": "11B", "quadrupole_coupling_size_MHz": 2.94, "highest_NQR_line_MHz": 1.47}, "C1": {"Vzz_1e21_V_per_m2": 1.81, "asymmetry": 0.0}, "C2": {"Vzz_1e21_V_per_m2": -1.84, "asymmetry": 0.24}}}, "structure": {"origin_choice": 2, "cell": {"a": 8.138, "c": 10.721}, "sites": [["Dy", "4c", 0.25, 0.25, 0.1406], ["Dy", "16g", 0.0362, 0.6565, 0.1002], ["B", "8f", 0.0944, 0.9056, 0.25], ["C", "4c", 0.25, 0.25, 0.4012], ["C", "16g", 0.0521, 0.6482, 0.8755]], "relaxed_in": "r²SCAN", "starting_structure": "a calculated one from the Materials Project"}, "ground_state": {"method": "r²SCAN", "program": "our DFT code", "energy_above_hull_meV_per_atom": 0, "magnetic_order_without_4f_moments": "none"}, "notes_on_the_results": {"notes": ["In 10²¹ V/m², Vzz comes out as −1.48 (asymmetry 0.00) at Dy1 and +18.6 (asymmetry 0.09) at Dy2. That isn't given as a value, since the 4f electrons are frozen as a round shell, which leaves out their own gradient.", "Among the atoms of B, Vzz lies along 4 different directions.", "By Löwdin's projections, B's p orbital along the axis of Vzz holds 0.93 electrons, and the two across it 0.75 each on average. These counts move charge from anions to cations, so they compare only between sites with like neighbours, and to about 0.03 electron. In our tests an imbalance of under 0.2 electron followed the gradient poorly.", "At C1 and C2, a coarser mesh of k-points may change the gradient by up to a quarter, or by 0.04 × 10²¹ V/m² where it is small."]}, "run_times": {"this_property": ["Our DFT code, r²SCAN single point with electric field gradients, 2 runs (48 atoms): 11 s (150 k-points) and 24 s (72 k-points) on 16 vCPUs.", "Our DFT code, r²SCAN single point (48 atoms, 150 k-points): 20 s on 16 vCPUs (AMD EPYC).", "Together these used 15 vCPU-minutes."]}}